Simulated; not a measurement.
{"material": "amorphous La₀.₉Sr₀.₁O₁.₄₅ on GaN", "family": "amorphous insulators on GaN and silicon carbide", "design": {"channel": "GaN", "host": "La", "guest": "Sr", "share": 0.1, "nitrogen": 0}, "what": "one cell of amorphous La₀.₉Sr₀.₁O₁.₄₅", "formula": "La34Sr4O55", "method": "Quenched from the melt with the learned potential PET-MAD, which also gave the vibrations, and relaxed with its cell in r²SCAN (our DFT code). The gap with vibrations is from one snapshot, so its difference from the gap at rest is noisy. A gap is at Γ. It passes over one filled level for every 20 anions, and up to as many empty ones that are spread over fewer than ten atoms. The optical permittivity is from r²SCAN in VASP.", "check_against_measurements": {"summary": "Barriers for holes were compared with 18 photoemission values from three groups, mostly of simple oxides on GaN. A change of insulator within one group's values was 0.63 eV off, against 1.03 eV for predicting no change, but among the metal oxides alone it was hardly better than predicting no change. Barriers for electrons failed the same check (1.6 eV off, no better than no change), and oxynitrides, the interface's own dipole and the other properties are unchecked.", "properties": {"barrier for holes": {"bar": "missed, with an error in a change of 0.63 eV, where 0.5 was allowed and predicting no change gives 1.03", "least_change_taken_as_resolved": "0.65 eV"}}, "failed": {"barrier for electrons": "an error in a change of 1.63 eV, against a bar of 0.50 and 1.60 for predicting no change"}}, "known_limit": "Against 12 measured cases on GaN and SiC, ten of this method's conduction edges were within about 0.8 eV, as often high as low. MgO's was about 3 eV too low, and that of an oxide of Al and Ti 1.5 eV too high. So a change in the barrier for electrons between insulators was no better than predicting none.", "caveats": ["By our own rule, a cell is partly crystallised if its cations' strongest Bragg peak is over half a perfect crystal's. Glassy ones have 0.15 to 0.4 of it, and some lie between.", "The hybrid's gaps of these glasses can miss those of real films by about 2 eV either way. Silica's is 9.9 eV against a measured 8.9 (Afanas'ev and Stesmans, 2000), and MgO's barriers on GaN are 2.3 eV for holes and 0.1 for electrons, against a measured 1.2 and 2.8 (Supardan and colleagues, 2019)."], "quench_ps": 13.8, "partly_crystallised": false, "density_g_cm3": 5.437, "optical_permittivity_zz": 3.815, "gap_ev": {"r2scan": 3.083, "hse06": 4.043, "dielectric_dependent_pbe0": 4.876, "dielectric_dependent_pbe0_with_vibrations": 4.535}, "cations": {"La": {"anions_around": 5.882, "median_bond_angstrom": 2.431}, "Sr": {"anions_around": 5.0, "median_bond_angstrom": 2.471}}, "largest_force_left_ev_angstrom": 0.023, "structure_from_learned_potential": {"lattice_angstrom": [[12.197, 0.0, 0.0], [0.0, 12.197, 0.0], [0.0, 0.0, 12.197]], "sites_fractional": [["O", 0.9517, 0.8027, 0.5869], ["O", 0.466, 0.7178, 0.7181], ["La", 0.0613, 0.7897, 0.2612], ["La", 0.2268, 0.1704, 0.9382], ["La", 0.2553, 0.8479, 0.7794], ["La", 0.5843, 0.6139, 0.3825], ["Sr", 0.9668, 0.18, 0.7585], ["O", 0.0916, 0.3336, 0.4254], ["La", 0.8812, 0.442, 0.7398], ["O", 0.2292, 0.7611, 0.6007], ["O", 0.7661, 0.5382, 0.3477], ["La", 0.9995, 0.9679, 0.9537], ["La", 0.4077, 0.4025, 0.1333], ["La", 0.6384, 0.6187, 0.7065], ["O", 0.5187, 0.4483, 0.9805], ["O", 0.6755, 0.7336, 0.5281], ["O", 0.3088, 0.1054, 0.1038], ["La", 0.3642, 0.5982, 0.6042], ["O", 0.5573, 0.2359, 0.6883], ["La", 0.2915, 0.8591, 0.4442], ["La", 0.5469, 0.8632, 0.5937], ["O", 0.8423, 0.6047, 0.6467], ["O", 0.4392, 0.4864, 0.7457], ["Sr", 0.4214, 0.1109, 0.6132], ["O", 0.2115, 0.4919, 0.555], ["O", 0.774, 0.4624, 0.0804], ["O", 0.2969, 0.3637, 0.9639], ["La", 0.5404, 0.1153, 0.0991], ["O", 0.846, 0.0813, 0.4152], ["O", 0.5824, 0.6817, 0.9089], ["O", 0.4281, 0.7175, 0.4485], ["O", 0.6358, 0.7456, 0.2305], ["O", 0.066, 0.3549, 0.7548], ["O", 0.4613, 0.9642, 0.4352], ["La", 0.4069, 0.5996, 0.8896], ["La", 0.0738, 0.6649, 0.6755], ["La", 0.2934, 0.1961, 0.3012], ["La", 0.6854, 0.0989, 0.767], ["O", 0.6953, 0.2342, 0.1091], ["O", 0.994, 0.5725, 0.8281], ["O", 0.8966, 0.8426, 0.3468], ["La", 0.1696, 0.4854, 0.3753], ["O", 0.5574, 0.5239, 0.5508], ["La", 0.9145, 0.2591, 0.4396], ["La", 0.9205, 0.5141, 0.2016], ["O", 0.8731, 0.0094, 0.7781], ["O", 0.5426, 0.5014, 0.2267], ["O", 0.639, 0.9968, 0.2367], ["O", 0.1987, 0.9851, 0.9077], ["O", 0.0981, 0.8374, 0.0764], ["O", 0.2985, 0.2156, 0.7506], ["La", 0.5264, 0.8591, 0.8885], ["La", 0.853, 0.6819, 0.4635], ["O", 0.857, 0.8202, 0.9482], ["O", 0.3511, 0.7872, 0.9314], ["O", 0.6904, 0.4508, 0.767], ["O", 0.312, 0.2056, 0.4797], ["O", 0.6301, 0.0414, 0.5901], ["O", 0.4845, 0.9262, 0.0718], ["Sr", 0.6463, 0.6098, 0.0824], ["O", 0.2691, 0.3719, 0.258], ["La", 0.8468, 0.8292, 0.7562], ["O", 0.0416, 0.1635, 0.9544], ["O", 0.058, 0.523, 0.0616], ["La", 0.661, 0.0815, 0.4092], ["La", 0.9771, 0.9709, 0.4938], ["O", 0.1234, 0.9248, 0.3884], ["Sr", 0.895, 0.1993, 0.0999], ["O", 0.906, 0.7038, 0.1547], ["O", 0.4169, 0.9445, 0.7287], ["O", 0.8371, 0.325, 0.5997], ["La", 0.5, 0.8657, 0.2583], ["O", 0.2299, 0.6099, 0.7996], ["La", 0.6879, 0.3485, 0.949], ["O", 0.0306, 0.6171, 0.3523], ["La", 0.6476, 0.3572, 0.5827], ["O", 0.0551, 0.8029, 0.8077], ["O", 0.5622, 0.1734, 0.916], ["O", 0.2995, 0.8321, 0.252], ["O", 0.9027, 0.0065, 0.1116], ["La", 0.9988, 0.6945, 0.9808], ["La", 0.6876, 0.362, 0.252], ["La", 0.1778, 0.2878, 0.5981], ["La", 0.7973, 0.8699, 0.1797], ["O", 0.8004, 0.246, 0.841], ["La", 0.4441, 0.3162, 0.8226], ["O", 0.6832, 0.2682, 0.4166], ["O", 0.4687, 0.2459, 0.2228], ["O", 0.0368, 0.1494, 0.5703], ["O", 0.8843, 0.3265, 0.2562], ["La", 0.2814, 0.9091, 0.0732], ["O", 0.6624, 0.8845, 0.7576], ["La", 0.1387, 0.4594, 0.8964]]}, "structure_after_r2scan": {"lattice_angstrom": [[12.781, 0.377, 0.489], [0.377, 12.385, -0.205], [0.489, -0.205, 11.519]], "sites_fractional": [["O", 0.9232, 0.8088, 0.59], ["O", 0.4444, 0.7066, 0.734], ["La", 0.0551, 0.7759, 0.2659], ["La", 0.187, 0.1882, 0.9628], ["La", 0.2612, 0.8418, 0.7914], ["La", 0.5906, 0.6256, 0.3772], ["Sr", 0.931, 0.1797, 0.7885], ["O", 0.113, 0.2847, 0.4349], ["La", 0.8866, 0.476, 0.7414], ["O", 0.2557, 0.768, 0.5975], ["O", 0.7665, 0.5568, 0.3229], ["La", 0.0109, 0.957, 0.959], ["La", 0.417, 0.3924, 0.1542], ["La", 0.6341, 0.638, 0.7167], ["O", 0.5093, 0.4412, 0.973], ["O", 0.6746, 0.7197, 0.5208], ["O", 0.2134, 0.1169, 0.1466], ["La", 0.3743, 0.6018, 0.6007], ["O", 0.5524, 0.2226, 0.6609], ["La", 0.2771, 0.8996, 0.4567], ["La", 0.564, 0.8723, 0.5757], ["O", 0.8138, 0.6423, 0.6896], ["O", 0.3711, 0.4764, 0.7626], ["Sr", 0.4115, 0.113, 0.6111], ["O", 0.2086, 0.5253, 0.5797], ["O", 0.789, 0.4561, 0.0455], ["O", 0.3234, 0.3067, 0.0028], ["La", 0.5668, 0.1204, 0.104], ["O", 0.8611, 0.1049, 0.3676], ["O", 0.5668, 0.6909, 0.9194], ["O", 0.4636, 0.7685, 0.439], ["O", 0.6308, 0.7454, 0.2111], ["O", 0.043, 0.3393, 0.7246], ["O", 0.5136, 0.0023, 0.442], ["La", 0.3967, 0.612, 0.9066], ["La", 0.0839, 0.7133, 0.6124], ["La", 0.2685, 0.1998, 0.303], ["La", 0.6817, 0.0887, 0.7486], ["O", 0.7056, 0.24, 0.1181], ["O", 0.0262, 0.5899, 0.7531], ["O", 0.8843, 0.817, 0.3454], ["La", 0.1416, 0.4668, 0.4168], ["O", 0.5557, 0.5251, 0.5606], ["La", 0.9154, 0.2677, 0.4452], ["La", 0.9447, 0.4818, 0.1275], ["O", 0.8417, 0.0152, 0.8146], ["O", 0.5585, 0.4884, 0.2271], ["O", 0.6657, 0.9937, 0.2182], ["O", 0.1994, 0.0037, 0.9137], ["O", 0.1232, 0.8228, 0.0723], ["O", 0.2746, 0.2327, 0.7559], ["La", 0.5116, 0.8702, 0.8953], ["La", 0.8493, 0.6601, 0.4698], ["O", 0.8793, 0.796, 0.9657], ["O", 0.3533, 0.8017, 0.9543], ["O", 0.6907, 0.4717, 0.7822], ["O", 0.2703, 0.0995, 0.4805], ["O", 0.7194, 0.0073, 0.557], ["O", 0.4694, 0.9646, 0.0792], ["Sr", 0.6435, 0.5978, 0.0675], ["O", 0.2708, 0.3973, 0.2881], ["La", 0.8388, 0.8256, 0.7759], ["O", 0.0069, 0.1526, 0.9737], ["O", 0.0671, 0.4882, 0.972], ["La", 0.6749, 0.097, 0.3987], ["La", 0.9255, 0.9665, 0.4877], ["O", 0.1024, 0.8797, 0.4321], ["Sr", 0.885, 0.1509, 0.1565], ["O", 0.9641, 0.663, 0.1466], ["O", 0.4287, 0.9489, 0.7199], ["O", 0.85, 0.4213, 0.5603], ["La", 0.5108, 0.8856, 0.2643], ["O", 0.2264, 0.6484, 0.8434], ["La", 0.6818, 0.3427, 0.9362], ["O", 0.0435, 0.63, 0.411], ["La", 0.6596, 0.365, 0.6075], ["O", 0.0696, 0.8285, 0.7947], ["O", 0.5753, 0.1824, 0.9146], ["O", 0.3207, 0.874, 0.2686], ["O", 0.9259, 0.9598, 0.1383], ["La", 0.0512, 0.684, 0.9476], ["La", 0.7182, 0.3841, 0.2576], ["La", 0.1434, 0.2027, 0.608], ["La", 0.8075, 0.8338, 0.1652], ["O", 0.7624, 0.2544, 0.763], ["La", 0.4284, 0.3089, 0.8342], ["O", 0.7108, 0.2829, 0.4261], ["O", 0.4475, 0.2243, 0.2289], ["O", 0.9869, 0.1275, 0.5836], ["O", 0.911, 0.3332, 0.254], ["La", 0.2704, 0.931, 0.0932], ["O", 0.6562, 0.8692, 0.7596], ["La", 0.1701, 0.4637, 0.7843]]}, "run_times": ["r²SCAN and HSE06 on the channel's crystal in our DFT code (4 atoms): 11 s on 16 vCPUs (Intel Xeon).", "melt, quench and vibrations of the glass with PET-MAD, 6 runs (93 atoms): 1,514 to 1,642 s each on 4 vCPUs (AMD EPYC).", "r²SCAN relaxation of the glass in our DFT code, 6 runs (93 atoms): 165 to 1,077 s each on 16 vCPUs (AMD EPYC, Intel Xeon).", "levels of the glass in our DFT code, once with HSE06 and twice with dielectric-dependent PBE0, 6 runs (93 atoms): 235 to 712 s each on 16 vCPUs (AMD EPYC, Intel Xeon).", "melt and quench of the insulator on the channel with PET-MAD, 10 runs (275 atoms): 973 to 1,968 s each on 16 vCPUs (AMD EPYC).", "r²SCAN relaxation of the stack in our DFT code, 10 runs (365 atoms): 552 to 1,121 s each on 16 vCPUs (AMD EPYC, Intel Xeon)."]}